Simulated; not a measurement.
{"formula": "C10H8AgClN2", "space_group": "C2/c", "property": "Seebeck coefficient against doping and temperature", "of": {"carriers": "holes"}, "method": {"name": "Boltzmann equation at a constant relaxation time, on HSE06's bands with spin–orbit coupling, as our own script fitted them to its levels and r²SCAN's", "program": "The DFT code and BoltzTraP2 26.3.1", "known_error": "In our only tests with gaps over 1 eV in r²SCAN, on three oxides and TiCoSb, whose gaps reach 2.2 eV, it fell short of all 14 measured coefficients, typically by a third. Our checks add no k-points between the lines that a note describes, so a value can occasionally be off by several times what they show, above all where many bands cross near an edge, as in a supercell."}, "notes": ["Each mass is that of one parabolic band with as many holes and the same conductivity or Seebeck coefficient.", "While one sign of carrier conducts, the coefficient depends on how the relaxation time changes with energy, and not on its length. The second set of values has scattering in proportion to the density of states, which in doped crystals missed measurements by more, nearly always falling short, and sometimes had the wrong sign.", "The highest power factor is sought among the dopings of 10¹⁷ to 10²¹ per cm³ that give the coefficient the carriers' own sign, and leave the Fermi level within 0.5 eV of the gap.", "Doping only moves the Fermi level in the static crystal's bands, which is crude at 10²¹ per cm³. Phonon drag and polarons are left out, and whether the crystal can be so doped or so heated isn't calculated.", "The remaining notes are on the crystal's structure and ground state.", "r²SCAN+rVV10 puts Cu's and Ag's filled d levels too high, so such a compound's gap is typically 0.6 to 1.1 eV too narrow, and can close."], "caution": "Some of these results are doubtful; see the notes after them.", "structure": {"cell": {"a": 12.827, "b": 13.328, "c": 5.833, "beta": 116.54}, "sites": [["Ag", "4e", 0, 0.0822, 0.25], ["C", "8f", 0.064, 0.3648, 0.3128], ["C", "8f", 0.1256, 0.3988, 0.1821], ["C", "8f", 0.1285, 0.3368, 0.5687], ["C", "8f", 0.2458, 0.4059, 0.3103], ["C", "8f", 0.2487, 0.3467, 0.6828], ["N", "8f", 0.1929, 0.1186, 0.4422], ["H", "8f", 0.0803, 0.4229, -0.0158], ["H", "8f", 0.086, 0.3039, 0.6749], ["H", "8f", 0.198, 0.1729, 0.1178], ["H", "8f", 0.2034, 0.068, 0.7849], ["Cl", "4e", 0, 0.8798, 0.25]], "relaxed_in": "r²SCAN+rVV10", "starting_structure": "a measured one from the Crystallography Open Database"}, "values": {"net_doping_per_cm3": [1e+18, 1e+19, 1e+20, 1e+21], "seebeck_coefficient_microvolt_per_K": {"300 K": [707, 509, 310, 108], "600 K": [747, 548, 349, 143], "900 K": [763, 564, 365, 158]}, "seebeck_coefficient_with_scattering_by_density_of_states_microvolt_per_K": {"300 K": [722, 524, 326, 137], "600 K": [776, 578, 379, 174], "900 K": [789, 591, 391, 182]}, "seebeck_coefficient_by_axis_microvolt_per_K": {"best conducting": {"300 K": [710, 512, 313, 110], "600 K": [749, 550, 351, 144], "900 K": [764, 566, 366, 159]}, "second": {"300 K": [657, 458, 259, 38], "600 K": [685, 486, 286, null], "900 K": [null, null, null, null]}, "third": {"300 K": [null, null, null, null], "600 K": [null, null, null, null], "900 K": [null, null, null, null]}}, "conductivity_over_relaxation_time_1e18_per_ohm_m_s": {"300 K": [0.013, 0.13, 1.3, 13], "600 K": [0.013, 0.13, 1.3, 12], "900 K": [0.012, 0.12, 1.2, 12]}, "conductivity_over_relaxation_time_by_axis_1e18_per_ohm_m_s": {"best conducting": {"300 K": [0.037, 0.37, 3.7, 38], "600 K": [0.037, 0.37, 3.7, 37], "900 K": [0.036, 0.36, 3.6, 35]}, "second": {"300 K": [0.0014, 0.013, 0.13, 0.84], "600 K": [0.00083, 0.0083, 0.081, null], "900 K": [null, null, null, null]}, "third": {"300 K": [null, null, null, null], "600 K": [null, null, null, null], "900 K": [null, null, null, null]}}, "fermi_level_below_the_valence_band_top_eV": {"300 K": [-0.16, -0.1, -0.03, 0.05], "600 K": [-0.35, -0.23, -0.11, 0.04], "900 K": [-0.55, -0.37, -0.19, 0.02]}, "conductivity_mass_in_electron_masses": {"300 K": [2.2, 2.2, 2.2, 2.2], "600 K": [2.2, 2.2, 2.2, 2.3], "900 K": [2.3, 2.3, 2.3, 2.4]}, "seebeck_mass_in_electron_masses": {"300 K": [5.2, 5.2, 5.1, 4.0], "600 K": [3.6, 3.5, 3.5, 2.8], "900 K": [2.7, 2.7, 2.6, 2.2]}, "highest_power_factor_over_relaxation_time_1e10_W_per_m_K2_s": {"300 K": 19, "600 K": 27, "900 K": 31}, "doping_at_that_power_factor_per_cm3": {"300 K": 5e+20, "600 K": 6e+20, "900 K": 7e+20}, "seebeck_coefficient_at_that_power_factor_microvolt_per_K": {"300 K": 176, "600 K": 186, "900 K": 191}, "gap_of_these_bands_eV": 2.66}, "ground_state": {"method": "r²SCAN+rVV10", "program": "dft", "energy_above_hull_meV_per_atom": 236, "magnetic_order": "none"}, "notes_on_the_results": {"notes": ["The bands are r²SCAN's, corrected by a fit to HSE06's own levels at 36 k-points. Near the edges the fit misses a point that is left out of it by about 2 meV, on average.", "The bands have a gap of 2.66 eV, against a gap of 1.61 eV in r²SCAN with spin–orbit coupling.", "Within 0.3 eV of their top, the valence bands have maxima at the zone-boundary point k = (0, 0, 0.5) (one valley, shared by 2 bands). Here k is in the reciprocal axes of the conventional cell. Valleys with a barrier of under 15 meV between them count as one. Where two bands cross, the interpolation can make the crossing look like a valley.", "The sums count the calculated bands' states within 1.2 eV of the band edges, with BoltzTraP2's limit on the Fermi function's argument (fd._FD_XMAX) set to 60. For the second set, our script finds the mean squared velocity at each energy in bins of 0.005 meV, on up to eight randomly shifted k-meshes.", "BoltzTraP2 interpolated the bands from 2,243 k-points that symmetry leaves distinct, and misses further points near the edges by about 1 meV. The crystal's lattice planes lie up to 8.7 Å apart, so each k-point near a band edge was put on a line of 16 across the zone, at right angles to those planes. As a check, the sums were repeated with lines of half as many, with other random shifts. That changes the given tables of Seebeck coefficients and conductivities by 4% or less, with a coefficient's size taken as at least 86 μV/K and at most 500. The values along an axis are null wherever it conducts under 2% as well as the best, since the fit's errors of a few meV can exceed the bands' own dispersion along it.", "The values without an axis are for grains of all orientations side by side. In so low a symmetry the axes are the conductivity's principal ones, which are found anew at each doping and temperature. It can conduct under 5% as well along the second and along the third as it does at best, so the coefficient there is of little use."]}, "run_times": {"this_property": ["r²SCAN single point (44 atoms, 24 k-points): 13 s on 4 vCPUs (AMD EPYC).", "r²SCAN single point (44 atoms, 90 k-points): 16 s on 16 vCPUs (AMD EPYC).", "r²SCAN single point with band energies, 3 runs (44 atoms, 24 k-points): from 12 s (bands at 44 k-points) to 38 s (bands at 66 k-points) on 16 vCPUs, summing to 66 s.", "r²SCAN+SOC single point with band energies, 6 runs (44 atoms, 24 k-points): from 15 s (bands at 6 k-points) to 2.1 min (bands at 59 k-points) on 16 vCPUs, summing to 5.7 min.", "Gaussian-process model of a hybrid's correction to the bands, 3 runs: 1 s each on 4 vCPUs (AMD EPYC), summing to 3 s.", "HSE06+SOC single point with band energies, 3 runs (44 atoms, 12 k-points, light settings): from 2.4 min (bands at 9 k-points) to 5.4 min (bands at 12 k-points) on 32 vCPUs (Intel Xeon), summing to 11 min.", "r²SCAN+SOC single point with band energies, 23 runs (44 atoms, 24 k-points): from 67 s to 7.2 min (both of those: bands at 88 k-points) on 16 vCPUs (Intel Xeon), summing to 69 min.", "BoltzTraP2, band interpolation and Boltzmann transport, 2 runs (44 atoms, 8 bands): 17 s (1,063 irreducible k-points) and 35 s (2,243 irreducible k-points) on 4 vCPUs (AMD EPYC).", "BoltzTraP2, band interpolation and search for valleys (44 atoms, 8 bands, 219 irreducible k-points): 3 s on 4 vCPUs (AMD EPYC).", "Together these used 26 vCPU-hours."]}}